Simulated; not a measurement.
{"formula": "SrAcVO4", "space_group": "I4mm", "property": "Bader charges", "method": {"name": "r²SCAN+U (U = 1 eV on V), with Bader's analysis of the density", "program": "our DFT code", "known_error": "In our tests on over 100 crystals, our DFT code's and VASP's mean charges of an element differed by 0.01 e in the median, and by about 0.3 e at most, in perchlorates, where our DFT code's match a calculation with all the electrons."}, "notes": ["Sites are numbered by element in the order of the structure's list, and are given only where an element's atoms differ by 0.05 e or more.", "A Bader charge is not an oxidation state: in a salt it's usually smaller, and in an alloy it also counts how the atoms share the space.", "Our own script averages the atoms' charges, and gives any maximum of the density on a bond between two like atoms of a non-metal or metalloid to those atoms.", "The values leave out spin–orbit coupling.", "The remaining notes are on the crystal's structure and ground state.", "In our tests on oxides, the gap in r²SCAN with a U missed measured ones by 0.5 eV on average, and was about as often too wide as too narrow.", "r²SCAN+U can choose the wrong magnetic order, or give one to a crystal that really has none."], "structure": {"cell": {"a": 3.9, "c": 12.975}, "sites": [["Sr", "2a", 0, 0, 0], ["Ac", "2a", 0, 0, 0.2863], ["V", "2a", 0, 0, 0.6363], ["O", "2a", 0, 0, 0.4734], ["O", "2a", 0, 0, 0.8072], ["O", "4b", 0, 0.5, 0.1427]], "relaxed_in": "r²SCAN+U (U = 1 eV on V)", "starting_structure": "a calculated one from the Alexandria database"}, "values": {"mean_charges_e": {"Sr": 1.58, "Ac": 2.21, "V": 1.91, "O": -1.43}, "charges_of_unlike_sites_e": {"O1": -1.46, "O2": -1.47, "O3": -1.38}, "mean_basin_volumes_Å3": {"Sr": 16.3, "Ac": 20.8, "V": 7.7, "O": 13.5}}, "ground_state": {"method": "r²SCAN+U", "program": "our DFT code", "energy_above_hull_meV_per_atom": 0, "magnetic_order": "antiferromagnetic"}, "run_times": {"this_property": ["Our DFT code, r²SCAN+U single point with Bader charges (14 atoms, 200 k-points, spin-polarised): 46 s on 16 vCPUs (Intel Xeon)."]}}